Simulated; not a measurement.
{"reaction": "InH2Br → InHBr + H", "what": "Loss of H from bromodihydridoindium as a radical, in the gas", "about": "Each species is calculated as one uncharged molecule in vacuum, in its lowest form found, whatever its form in a real solid, liquid or vapour. Molecules are chosen to fill series, and some have never been made.", "series": ["Loss of H from MH2Br as a radical, in the gas", "Loss of X from InBrX2 as a radical, in the gas", "Loss of H from InH2Z as a radical, in the gas", "Loss of H from InHₙBr₃₋ₙ as a radical, in the gas"], "method": {"program": "The DFT code, in Gaussian basis sets, with all electrons and scalar relativity (X2C).", "structures": "Shapes, conformers and spins were searched with the learned potential OrbMol-v2. The lowest few of each spin were then relaxed in PBE0-D3(BJ), which also gave the harmonic vibrations. That used x2c-TZVPPall on C and H, and the energies' basis on other atoms.", "energies": "Single points on those structures, each with a search for lower electronic states, in x2c-TZVPPall (quadruple zeta from K on) with added diffuse functions, and with no counterpoise correction. Open shells are unrestricted, and so is a singlet where that lowers it. Each species has the spin that is lowest in ωB97M-V, which is the main method. ωB97M(2) is a double hybrid.", "CCSD(T)": "On restricted Hartree–Fock orbitals, in x2c-TZVPPall, plus MP2's change on going to x2c-QZVPPall with added diffuse functions. Hf to Hg instead have cc-pwCVTZ-PP and cc-pwCVQZ-PP, with core potentials. The valence is correlated, with any shells just under it, and the rest is frozen. It isn't extrapolated to a complete basis.", "thermal_terms": "An ideal gas at 1 bar, of rigid rotors with PBE0-D3(BJ)'s unscaled harmonic vibrations. The entropy of modes under about 100 cm⁻¹ is damped by Grimme's formula. Only one conformer counts, so entropies and free energies of floppy molecules are rough. All the methods share these terms, and the spin–orbit shift.", "charges_and_bond_orders": "Intrinsic charges and spin populations come from the DFT code's own form of intrinsic atomic orbitals, and bond orders are Wiberg–Mayer indices in similar orbitals.", "spin_orbit_coupling": "Its shift is that of self-consistent two-component PBE0, in a triple-zeta basis with spin–orbit core potentials on heavy atoms. A light degenerate radical has its first-order lowering instead, and a free F, Cl or Br atom has its hydride's shift plus that lowering (an atom's from the DFT code's built-in PBE atom)."}, "check_against_measurements": "This reaction counts as unchecked, as the check had too few cases like it. On 36 measured main-group bond enthalpies (nearly all to H, halogens or alkyls, and none of them to Ga or In), ωB97M-V is off by a mean of 10 kJ/mol (3.1%), and passes the marks that were set beforehand.", "check_of_the_search": "Of 139 random reactions that were searched again, with 2.5 times the effort and other random starts, 0 of 263 species and 2 of 32 saddles came out over 4 kJ/mol lower. The largest fall in a barrier was 41 kJ/mol (13%). The reaction enthalpies moved by a mean of 0.1 kJ/mol (0.04%). That leaves out 1 whose repeat hadn't ended.", "products_less_reactants": {"enthalpy_at_298_K_kJ_per_mol": {"ωB97M-V": 291.4, "PBE0-D3(BJ)": 274.5, "r²SCAN-D4": 274.9, "ωB97M(2)": 289.2, "CCSD(T)": 288.8}, "agreement": "The 5 values agree on its sign. They span 17 kJ/mol, or 6% of ωB97M-V's.", "its_parts_kJ_per_mol": {"ωB97M-V electronic energy": 305.8, "spin–orbit shift": 0.0, "PBE0-D3(BJ) zero-point energy": -19.6, "heating to 298 K": 5.2}, "PBE0-D3(BJ)_entropy_at_298_K_J_per_mol_K": 119, "ωB97M-V_Gibbs_energy_at_1_bar_kJ_per_mol": {"298 K": 256, "500 K": 231, "700 K": 206}, "D3(BJ)_dispersion's_part_of_PBE0's_value_kJ_per_mol": 0.9}, "the_broken_bond_in_PBE0-D3(BJ)": {"ligand": "H", "distances_Å": {"In–H": 1.708}, "bond_order": 0.91, "relaxed_force_constant_N_per_m": 201, "ligand's_intrinsic_charge_e": -0.17, "ligand's_Bader_charge_e": -0.32, "electronic_energy_to_part_the_unrelaxed_fragments_kJ_per_mol": 290, "their_relaxation_afterwards_kJ_per_mol": {"the rest": -3, "the ligand": 0}}, "ceilings_on_the_rate": {"method": "A rough ceiling, as no path was searched: the equilibrium constant, times the rate at which the two products would rejoin if every collision of hard spheres 5 Å across did so, and at most kT/h. A barrier to rejoining, a change of spin or the need to line up makes the real rate lower, perhaps by powers of ten. It's the forward rate alone, in the high-pressure limit, so a small molecule at a reactor's pressure can be far slower, and a surface far faster. The rates aren't checked against measurements, and an error of 10 kJ/mol changes one 8-fold at 300 °C. The methods share their entropies, whose error can be tenfold too, and isn't in the spread.", "200 °C": {"log10_of_the_rate_per_s": {"ωB97M-V": -15.3, "PBE0-D3(BJ)": -13.5, "r²SCAN-D4": -13.5, "ωB97M(2)": -15.1, "CCSD(T)": -15.0}, "spread_across_methods_in_powers_of_ten": 1.9, "in_ωB97M-V": {"set_by": "the products' parting", "ΔH_kJ_per_mol": 293, "log10_of_the_prefactor_of_exp(−ΔH/RT)_per_s": 17.0}}, "300 °C": {"log10_of_the_rate_per_s": {"ωB97M-V": -9.7, "PBE0-D3(BJ)": -8.2, "r²SCAN-D4": -8.2, "ωB97M(2)": -9.5, "CCSD(T)": -9.5}, "spread_across_methods_in_powers_of_ten": 1.5, "in_ωB97M-V": {"set_by": "the products' parting", "ΔH_kJ_per_mol": 294, "log10_of_the_prefactor_of_exp(−ΔH/RT)_per_s": 17.0}}, "400 °C": {"log10_of_the_rate_per_s": {"ωB97M-V": -5.8, "PBE0-D3(BJ)": -4.5, "r²SCAN-D4": -4.5, "ωB97M(2)": -5.6, "CCSD(T)": -5.6}, "spread_across_methods_in_powers_of_ten": 1.3, "in_ωB97M-V": {"set_by": "the products' parting", "ΔH_kJ_per_mol": 294, "log10_of_the_prefactor_of_exp(−ΔH/RT)_per_s": 17.1}}}, "species": [{"species": "InH2Br", "name": "bromodihydridoindium", "formula": "H2BrIn", "spin": "singlet", "starts_relaxed": {"by the learned potential": 16, "by DFT, until clearly higher": 3}, "in_PBE0-D3(BJ)": {"bonds_to_the_centre": [{"ligand": "H", "count": 2, "distances_Å": {"In–H": 1.707}, "bond_order": 0.91, "relaxed_force_constant_N_per_m": 201, "ligand's_intrinsic_charge_e": -0.17}, {"ligand": "Br", "count": 1, "distances_Å": {"In–Br": 2.481}, "bond_order": 0.97, "relaxed_force_constant_N_per_m": 168, "ligand's_intrinsic_charge_e": -0.35}], "angles_degrees": {"Br–In–H": [113], "H–In–H": [134]}, "centre's_charge_e": {"intrinsic": 0.69, "Bader": 1.21}, "dipole_moment_D": 2.64, "highest_filled_level_eV": -7.82, "orbital_gap_eV": 5.78, "zero_point_energy_kJ_per_mol": 32.7, "entropy_at_298_K_J_per_mol_K": 288, "strongest_harmonic_infrared_bands_[cm⁻¹,km/mol]": [[246, 37], [534, 86], [568, 192], [1860, 68], [1872, 215]], "atoms_Å": "In 0.000 0.000 0.000; H -1.254 -0.530 -1.030; H 1.657 -0.386 0.151; Br -0.747 1.711 1.634"}}, {"species": "InHBr", "name": "bromohydridoindium", "formula": "HBrIn", "spin": "doublet", "⟨S²⟩_in_ωB97M-V": 0.756, "starts_relaxed": {"by the learned potential": 8, "by DFT, until clearly higher": 3}, "in_PBE0-D3(BJ)": {"bonds_to_the_centre": [{"ligand": "H", "count": 1, "distances_Å": {"In–H": 1.773}, "bond_order": 0.88, "relaxed_force_constant_N_per_m": 142, "ligand's_intrinsic_charge_e": -0.15}, {"ligand": "Br", "count": 1, "distances_Å": {"In–Br": 2.506}, "bond_order": 1.02, "relaxed_force_constant_N_per_m": 151, "ligand's_intrinsic_charge_e": -0.34}], "angles_degrees": {"Br–In–H": [116]}, "centre's_charge_e": {"intrinsic": 0.49, "Bader": 0.85}, "centre's_intrinsic_spin_population": 0.67, "dipole_moment_D": 2.66, "highest_filled_level_eV": -6.22, "orbital_gap_eV": 2.79, "zero_point_energy_kJ_per_mol": 13.1, "entropy_at_298_K_J_per_mol_K": 292, "strongest_harmonic_infrared_bands_[cm⁻¹,km/mol]": [[233, 30], [402, 37], [1553, 163]], "atoms_Å": "In 0.000 0.000 0.000; H -1.655 -0.469 0.428; Br 1.234 -1.565 -1.520"}}, {"species": "H", "name": "hydrogen atom", "formula": "H", "smiles": "[H]", "spin": "doublet", "⟨S²⟩_in_ωB97M-V": 0.75}], "run_times": ["search over shapes, conformers and spins, with the learned potential OrbMol-v2, 2 runs (3 to 4 atoms): 10 to 17 s each on 4 vCPUs (AMD EPYC).", "PBE0-D3(BJ) relaxations and vibrations, in the DFT code, 3 runs (1 to 4 atoms): 4 to 136 s each on 4 vCPUs (AMD EPYC, Intel Xeon).", "single points in four functionals, with PBE0's charges and bond orders, in the DFT code, 3 runs (1 to 4 atoms): 7 to 54 s each on 4 vCPUs (AMD EPYC, Intel Xeon).", "PBE0 single points without and with spin–orbit coupling, in the DFT code, 3 runs (1 to 4 atoms): 3 to 30 s each on 4 vCPUs (AMD EPYC).", "CCSD(T) in a triple-zeta basis, and MP2 in a quadruple-zeta one, in the DFT code, 2 runs (3 to 4 atoms): 15 to 17 s each on 8 vCPUs (AMD EPYC).", "CCSD(T) in a triple-zeta basis, and MP2 in a quadruple-zeta one, in the DFT code (1 atoms): 2 s on 4 vCPUs (AMD EPYC).", "PBE0-D3(BJ) single points of the two unrelaxed fragments, in the DFT code (3 atoms): 9 s on 4 vCPUs (AMD EPYC)."]}